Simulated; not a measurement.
{"formula": "SrCuAsSe3", "space_group": "P2_1/m", "property": "electric field gradients and quadrupole couplings", "method": {"name": "r²SCAN", "program": "dft", "known_error": "In our tests on 74 crystals, 83 quadrupole couplings of various elements lay typically 10% from the measured ones, and within 25% four times in five, though small ones can be far off."}, "notes": ["The gradients are for atoms at rest. Vzz is the tensor's principal value of largest size. A coupling is the size of eQVzz/h, for the isotope's tabulated quadrupole moment Q (Stone, IAEA, INDC(NDS)-0833, 2021). A site's number counts its element's sites in the structure's order.", "The remaining notes are on the crystal's structure and ground state.", "r²SCAN puts Cu's and Ag's filled d levels too high, so such a compound's gap is typically 0.6 to 1.1 eV too narrow, and can close."], "caution": "Some of these results are doubtful; see the notes after them.", "structure": {"cell": {"a": 8.336, "b": 3.995, "c": 8.845, "beta": 104.24}, "sites": [["Sr", "2e", 0.1885, 0.25, 0.2541], ["Cu", "2e", 0.0723, 0.25, 0.5815], ["As", "2e", 0.667, 0.25, 0.1427], ["Se", "2e", 0.1191, 0.25, 0.8739], ["Se", "2e", 0.5554, 0.25, 0.8424], ["Se", "2e", 0.7686, 0.25, 0.4728]], "relaxed_in": "r²SCAN", "starting_structure": "a calculated one from the Alexandria database"}, "values": {"sites": {"Sr": {"Vzz_1e21_V_per_m2": -3.13, "asymmetry": 0.93, "isotope": "87Sr", "quadrupole_coupling_size_MHz": 23.1, "highest_NQR_line_MHz": 3.56}, "Cu": {"Vzz_1e21_V_per_m2": 2.13, "asymmetry": 0.18, "Vzz_axis": "along c (towards a neighbouring Se)", "isotope": "63Cu", "quadrupole_coupling_size_MHz": 11.3, "highest_NQR_line_MHz": 5.68}, "As": {"Vzz_1e21_V_per_m2": -5.54, "asymmetry": 0.18, "isotope": "75As", "quadrupole_coupling_size_MHz": 41.7, "highest_NQR_line_MHz": 20.9}, "Se1": {"Vzz_1e21_V_per_m2": -14.5, "asymmetry": 0.54}, "Se2": {"Vzz_1e21_V_per_m2": 6.41, "asymmetry": 0.48}, "Se3": {"Vzz_1e21_V_per_m2": -6.74, "asymmetry": 0.83}}}, "ground_state": {"method": "r²SCAN", "program": "dft", "energy_above_hull_meV_per_atom": 96, "magnetic_order": "none"}, "notes_on_the_results": {"notes": ["By Löwdin's projections, Cu's d orbitals hold 9.82 electrons, and dxy + dx²−y² − (dxz + dyz)/2 − dz² is 0.00, with z along the axis of Vzz. These counts move charge from anions to cations, so they compare only between sites with like neighbours, and to about 0.03 electron. A positive imbalance makes Vzz more positive, but uneven p orbitals, which aren't counted, often outweigh it.", "Where the asymmetry is near 1, Vzz's sign and axis say little."]}, "run_times": {"this_property": ["r²SCAN single point with electric field gradients (12 atoms, 336 k-points): 19 s on 16 vCPUs (AMD EPYC).", "r²SCAN single point (12 atoms, 336 k-points): 28 s on 16 vCPUs (AMD EPYC).", "Together these used 13 vCPU-minutes."]}}